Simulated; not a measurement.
{"formula": "La3MnPt8", "space_group": "R3m", "property": "electric field gradients and quadrupole couplings", "method": {"name": "r²SCAN", "program": "dft", "known_error": "These runs use the DFT code's usual PAW data, as the ground state did."}, "notes": ["The gradients are for atoms at rest. Vzz is the tensor's principal value of largest size. A coupling is the size of eQVzz/h, for the isotope's tabulated quadrupole moment Q (Stone, IAEA, INDC(NDS)-0833, 2021). A site's number counts its element's sites in the structure's order.", "Spin–orbit coupling is left out, which can move the gradients at and beside Pt. In our tests it moved some heavy elements' by next to nothing, and Bi's in Bi₂Se₃ by over half.", "At La1, La2, La3 and Mn, a coarser mesh of k-points may change the gradient by up to a quarter, or by 0.04 × 10²¹ V/m² where it is small.", "The gradients are those of the magnetic state, whose order, uneven filling of the orbitals or slight distortion can give a site a gradient or an asymmetry that the structure's symmetry forbids. Where it makes a site's atoms differ, the largest is given. An NQR line leaves out the hyperfine field of that order, which would split it.", "The remaining notes are on the crystal's structure and ground state.", "r²SCAN can give a metal moments that are too large, or that the real one lacks, and can choose the wrong order."], "caution": "The crystal's structure or ground state is in some doubt; see the notes after the results.", "structure": {"cell": {"a": 5.48, "c": 26.771}, "sites": [["La", "3a", 0, 0, 0], ["La", "3a", 0, 0, 0.1289], ["La", "3a", 0, 0, 0.5158], ["Mn", "3a", 0, 0, 0.6446], ["Pt", "3a", 0, 0, 0.317], ["Pt", "3a", 0, 0, 0.8177], ["Pt", "9b", 0.1672, 0.8328, 0.4], ["Pt", "9b", 0.1674, 0.8326, 0.9019]], "relaxed_in": "r²SCAN", "starting_structure": "a calculated one from the Alexandria database"}, "values": {"sites": {"La1": {"Vzz_1e21_V_per_m2": 5.62, "asymmetry": 0.0, "isotope": "139La", "quadrupole_coupling_size_MHz": 28.0, "highest_NQR_line_MHz": 6.0}, "La2": {"Vzz_1e21_V_per_m2": 1.47, "asymmetry": 0.0, "isotope": "139La", "quadrupole_coupling_size_MHz": 7.34, "highest_NQR_line_MHz": 1.57}, "La3": {"Vzz_1e21_V_per_m2": 0.9, "asymmetry": 0.0, "isotope": "139La", "quadrupole_coupling_size_MHz": 4.47, "highest_NQR_line_MHz": 0.957}, "Mn": {"Vzz_1e21_V_per_m2": -3.28, "asymmetry": 0.0, "isotope": "55Mn", "quadrupole_coupling_size_MHz": 26.1, "highest_NQR_line_MHz": 7.84}, "Pt1": {"Vzz_1e21_V_per_m2": -20.5, "asymmetry": 0.0, "Vzz_axis": "along c"}, "Pt2": {"Vzz_1e21_V_per_m2": -29.9, "asymmetry": 0.0, "Vzz_axis": "along c"}, "Pt3": {"Vzz_1e21_V_per_m2": -25.0, "asymmetry": 0.51, "Vzz_axis": "at 34° to its shortest bond (to Pt)"}, "Pt4": {"Vzz_1e21_V_per_m2": -27.4, "asymmetry": 0.16, "Vzz_axis": "at 35° to its shortest bond (to Pt)"}}}, "ground_state": {"method": "r²SCAN", "program": "dft", "energy_above_hull_meV_per_atom": 68, "magnetic_order": "ferromagnetic", "kind_of_order_is_decided_in_this_method": false}, "notes_on_the_results": {"notes": ["By Löwdin's projections in the DFT code, Pt2's d orbitals hold 8.98 electrons, and dxy + dx²−y² − (dxz + dyz)/2 − dz² is +0.10, with z along the axis of Vzz; Pt3's d orbitals hold 8.98 electrons, and dxy + dx²−y² − (dxz + dyz)/2 − dz² is +0.11, with z along the axis of Vzz; Pt4's d orbitals hold 8.96 electrons, and dxy + dx²−y² − (dxz + dyz)/2 − dz² is +0.11, with z along the axis of Vzz. These counts move charge from anions to cations, so they compare only between sites with like neighbours, and to about 0.03 electron. A positive imbalance makes Vzz more positive, but uneven p orbitals, which aren't counted, often outweigh it.", "The gradient at Pt1, Pt2, Pt3 and Pt4 is what is left of large parts that cancel.", "We haven't compared a gradient at Pt1, Pt2, Pt3 and Pt4 with measurement, so the known error doesn't cover it.", "The remaining notes are on the crystal's structure and ground state.", "The magnetic order is undecided, since the lowest states are too close to rank with confidence."]}, "run_times": {"this_property": ["r²SCAN single point with electric field gradients (12 atoms, 864 k-points, spin-polarised): 2.5 min on 16 vCPUs (Intel Xeon).", "r²SCAN single point with electric field gradients on a coarser k-mesh as a check (12 atoms, 500 k-points, spin-polarised): 4.8 min on 4 vCPUs (Intel Xeon).", "r²SCAN single point (12 atoms, 512 k-points, spin-polarised): 67 s on 16 vCPUs (AMD EPYC).", "Together these used 76 vCPU-minutes."]}}